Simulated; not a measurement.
{"formula": "Sc2Se2S", "space_group": "Immm", "property": "electronic permittivity and Born charges", "method": {"name": "HSE06 perturbation theory, with the ions held, on the structure from r²SCAN", "program": "dft", "known_error": "In our tests of HSE06 on 19 crystals without moments, the electronic permittivity was typically 2% from the measured one, and at worst 35% too low."}, "notes": ["Those differ slightly, which adds to the error of any difference between the runs, and can by itself fail a check.", "The indices and the reflectance, at normal incidence, hold well below the gap and above the vibrations, and the polarisability is by Clausius and Mossotti's relation. A single permittivity is a mean over directions, and the single index and the reflectance follow from the mean electronic permittivity. The principal indices are listed lowest first, and the birefringence is their spread.", "Tensors have x along a and y in the plane of a and b, and a Born tensor is that of the atom at its site's listed position, with a row for each direction of the field.", "The structure's stability wasn't tested in HSE06."], "caution": "Some of these results are doubtful; see the notes after them.", "values": {"electronic_permittivity": 7.51, "refractive_index": 2.74, "principal_refractive_indices": [2.613, 2.781, 2.822], "birefringence": 0.209, "reflectance_below_the_gap": 0.216, "electronic_polarisability_Å3_per_formula_unit": 19.0, "electronic_permittivity_tensor": [[7.97, 0, 0], [0, 7.73, 0], [0, 0, 6.83]], "born_charges_e": [{"site": "Sc", "mean": 4.0, "tensor": [[4.28, 0, 0], [0, 4.24, 0], [0, 0, 3.49]]}, {"site": "Se", "mean": -2.5, "tensor": [[-2.2, 0, 0], [0, -3.71, 0], [0, 0, -1.58]]}, {"site": "S", "mean": -3.01, "tensor": [[-4.15, 0, 0], [0, -1.05, 0], [0, 0, -3.82]]}]}, "structure": {"cell": {"a": 3.731, "b": 5.397, "c": 11.519}, "sites": [["Sc", "4i", 0, 0, 0.1571], ["Se", "4j", 0.5, 0, 0.3235], ["S", "2b", 0, 0.5, 0.5]], "relaxed_in": "r²SCAN", "starting_structure": "a calculated one from the Alexandria database"}, "ground_state": {"method": "r²SCAN", "program": "dft", "energy_above_hull_meV_per_atom": 35, "magnetic_order": "none"}, "notes_on_the_results": {"notes": ["The field's k-mesh was a little too coarse. So HSE06's response is corrected by two thirds of the change that r²SCAN shows from that mesh to a converged one, since HSE06's electronic permittivity changed by about that share in our tests. Uncorrected, the mean electronic permittivity is 7.29.", "Where the gap without exact exchange is narrow or closed, as it is here, HSE06's electronic permittivity can be far off.", "The remaining notes are on the crystal's structure and ground state.", "At its size, the gap in r²SCAN is typically 20 to 40% too narrow, by our tests, and can be under half the real one."]}, "run_times": {"this_property": ["HSE06 single point (5 atoms, 64 k-points): 10 s on 16 vCPUs (AMD EPYC).", "HSE06 DFPT permittivity and Born charges with their ground state (5 atoms, 64 k-points): 11 min on 16 vCPUs (AMD EPYC).", "r²SCAN DFPT permittivity and Born charges with their ground state (5 atoms, 64 k-points): 75 s on 4 vCPUs (AMD EPYC).", "r²SCAN DFPT permittivity and Born charges with their ground state (5 atoms, 192 k-points, further k-points of its own for the field's response): 19 s on 16 vCPUs (AMD EPYC).", "Together these used 3.2 vCPU-hours."]}}